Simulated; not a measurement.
{"title": "SOCl₂ breaking its S–Cl bond, on bare monoclinic WO₃(001)", "sort": "an etchant's dissociation", "process": "chemical etching, by neutral molecules or atoms in a vacuum, with no ions, light or solvent", "equation": "the surface + SOCl₂(g) → 2 Cl (each on 1 W) + SO (on 1 O)", "notation": "A star marks an atom that is bound to the rest of the solid, a dot a dangling bond, and (g) one molecule or atom in the gas.", "surface": "bare monoclinic WO₃(001).", "molecules": ["SOCl₂, thionyl chloride"], "series": [{"series": "A molecule breaks one of its bonds on a bare surface (the surface: bare monoclinic WO₃(001))", "what_changes": "the etchant", "here": "SOCl₂"}, {"series": "A molecule breaks one of its bonds on a bare surface (the etchant: SOCl₂)", "what_changes": "the surface and its site", "here": "bare monoclinic WO₃(001)"}], "method": {"slab": "The slab was cut from the bulk crystal, with 4 layers of octahedra, of which the lowest 2 are held. Half of the outer W keep their upright O. Its back is bare and relaxed. For this record DFT relaxed all but the 64 held atoms of the slab's 128 (W₃₂O₉₆), in a periodic cell of 10.42 by 10.42 Å at 90° (1.08 nm²) that is 32.5 Å high.", "dft": "Plane-wave PAW DFT, with a cutoff of 540 eV (around which the plane waves fade out), a 2×2 mesh of k-points shifted from Γ by 0.5 and 0.5 of a step, Gaussian smearing of 0.01 eV and a dipole correction. Each gas is one molecule in a box, at the same cutoff. Structures were converged on r²SCAN+rVV10's own forces, to 0.03 eV/Å unless a doubt says otherwise, by our optimiser, in which a learned potential only chooses the next point. Each energy is then a single point with a search for lower electronic states, magnetic ones included. The values in HSE06-D3(BJ), rev-vdW-DF2, RPBE and ωB97M-V are such single points on r²SCAN+rVV10's structures, and not those methods' own minima or saddles. RPBE has no dispersion term, so can put a state that dispersion binds, as it does a large adsorbed molecule, far too high.", "search": "Paths were searched with the potential PET-MAD (PET-MAD-S 1.6, learned from r²SCAN without spin), with D3(BJ) added. From 9 choices of reacting atoms it relaxed 144 poses with the bonds half made, tried to climb from 19 of them to saddles, and drove the bonds from 10 other starts, and found 16 paths, repeats included. 3 of the lowest paths were then tried in DFT. The record gives one that runs downhill from the gas if there is one, and otherwise the lowest, preferring those without side reactions. Each saddle has a negative curvature in DFT, and was followed down on both sides. A lower path, or another reaction altogether, may exist. Any barrier between the gas and the path's start wasn't searched for in DFT. Beside those counts, a second search from 40 new starts, with another learned potential, offered DFT one further path. DFT also relaxed an adsorbed form that an earlier search had met on this surface, for this step or another. That gave the adsorbed complex. The lowest product was sought from poses of the whole gas, and then by 420 relaxations in another learned potential, with the fragments set down at random sites or as in like cases' products. DFT relaxed 4 of the forms that those searches gave. The times that are listed leave out those searches' runs on the potentials.", "zero_point_terms": "They are harmonic, from the vibrations of 12 atoms at and around the reacting bonds, with all the others held.", "warnings": "The optimiser's points go through the program's interface for dynamics, which can warn of a trajectory's energy whenever the search jumps to an unrelated structure. A real change of electronic state at a given structure shows against its single point, and is then listed as a doubt."}, "known_errors": ["This sort of step hasn't been checked against measurements. Where 17 saddles from the same search were set against experiments, mostly for small molecules on silicon and metals, r²SCAN+rVV10's energy from the gas was off by 0.38 eV on average (70% of their mean size), and too low in 16.", "In a random 44 steps with a whole barrier, a harder search from another seed moved that by a mean 0.04 eV (3%), and lowered no highest saddle by over 0.05 eV, but in two it found only a barrier 0.3 or 0.5 eV (5 or 48%) higher. Of eight with a partial or stray path, it lowered one by 1.05 eV (75% of those barriers' mean). Of 11 with no barrier, it gave a saddle in one. ", "Energies are electronic ones, extrapolated to no smearing, with no zero-point, thermal or entropy terms and no spin–orbit coupling. They hold for this slab and coverage, and the slab's size wasn't varied for this case.", "The usual search tries only some starts, at nearby pairs of sites, so for a dissociation it can miss a much easier route, such as an attack from another side or by a farther atom."], "doubts": ["The crystal's relaxed lattice is up to 2.5% from the measured one (Acta Cryst. B 25, 1420), and the slab's W planes lie 3 to 4% further apart than in that relaxed crystal.", "Some of these results are doubtful; see the notes after them."], "reacting_bonds": {"mechanism_searched": "One S–Cl bond parts. The halves were drawn towards open atoms of the surface, but are free to end anywhere, or to part further.", "site_and_mechanism": "with Cl drawn to W and S to O", "bonds_to_break": ["Cl131–S129"], "pairs_that_the_search_drew_together": ["W107–Cl131", "O128–S129"]}, "outcome": "One saddle was found on the path. The lowest product found with no other bond of the gas parted is Cl (on 1 W) + SOCl (on 1 O and 1 W).", "values": [{"quantity": "barrier", "definition": "The energy of the saddle less that of the adsorbed complex. The path itself starts 0.26 eV above the latter, and no barrier between those two was calculated.", "eV": {"r²SCAN+rVV10": 0.8, "HSE06-D3(BJ)": 1.15, "rev-vdW-DF2": 0.71, "RPBE": 1.0, "ωB97M-V": 1.05}, "agreement": "The slab's 4 methods with dispersion span 0.44 eV, or 55% of r²SCAN+rVV10's value.", "zero_point_term_to_add_eV": {"r²SCAN+rVV10": -0.02}}, {"quantity": "saddle's energy from the gas", "definition": "The energy of the saddle less that of the reactants apart. It's negative where the saddle lies below the gas's level.", "eV": {"r²SCAN+rVV10": -0.09, "HSE06-D3(BJ)": 0.26, "rev-vdW-DF2": 0.04, "RPBE": 1.29, "ωB97M-V": 0.08}, "agreement": "The slab's 4 methods with dispersion disagree on the sign, and span 0.35 eV. RPBE, without dispersion, has the opposite sign to r²SCAN+rVV10.", "zero_point_term_to_add_eV": {"r²SCAN+rVV10": 0.02}}, {"quantity": "reverse barrier", "definition": "The energy of the saddle less that of the path's end.", "eV": {"r²SCAN+rVV10": 0.61, "HSE06-D3(BJ)": 0.46, "rev-vdW-DF2": 0.48, "RPBE": 0.15, "ωB97M-V": 0.53}, "agreement": "The slab's 4 methods with dispersion span 0.15 eV, or 25% of r²SCAN+rVV10's value.", "zero_point_term_to_add_eV": {"r²SCAN+rVV10": -0.03}}, {"quantity": "largest rise", "definition": "Each method's own largest rise from one state to a later one, between the reactants and the products, among the states that it calculated. In r²SCAN+rVV10 it's from the adsorbed complex to the saddle.", "eV": {"r²SCAN+rVV10": 0.8, "HSE06-D3(BJ)": 1.15, "rev-vdW-DF2": 0.71, "RPBE": 1.29, "ωB97M-V": 1.05}, "agreement": "The slab's 4 methods with dispersion span 0.44 eV, or 55% of r²SCAN+rVV10's value.", "zero_point_term_to_add_eV": {"r²SCAN+rVV10": -0.02}}, {"quantity": "adsorption energy", "definition": "The energy of the adsorbed complex less that of the reactants apart. It's negative where the gas binds, before it reacts. Only places near the reacting sites were searched.", "eV": {"r²SCAN+rVV10": -0.89, "HSE06-D3(BJ)": -0.89, "rev-vdW-DF2": -0.67, "RPBE": 0.3, "ωB97M-V": -0.98}, "agreement": "The slab's 4 methods with dispersion agree on the sign, and span 0.31 eV, or 35% of r²SCAN+rVV10's value. RPBE, without dispersion, has the opposite sign to r²SCAN+rVV10.", "zero_point_term_to_add_eV": {"r²SCAN+rVV10": 0.04}}, {"quantity": "reaction energy", "definition": "The energy of the path's end less that of the reactants apart. It's negative where the step releases energy. The product is the minimum in which this path ends, and may not be the lowest.", "eV": {"r²SCAN+rVV10": -0.7, "HSE06-D3(BJ)": -0.2, "rev-vdW-DF2": -0.43, "RPBE": 1.15, "ωB97M-V": -0.46}, "agreement": "The slab's 4 methods with dispersion agree on the sign, and span 0.50 eV, or 71% of r²SCAN+rVV10's value. RPBE, without dispersion, has the opposite sign to r²SCAN+rVV10.", "zero_point_term_to_add_eV": {"r²SCAN+rVV10": 0.05}}, {"quantity": "reaction energy to the lowest product found", "definition": "The energy of the same bond's splitting, to the lowest product of a separate search over sites and conformers, which a learned potential proposed and DFT relaxed. No path to that product was calculated. This case's series take this value. In it S129 is bonded to O130, O127 and Cl132; Cl131 is bonded to W107.", "eV": {"r²SCAN+rVV10": -1.11, "HSE06-D3(BJ)": -0.69, "rev-vdW-DF2": -0.68, "RPBE": 1.0, "ωB97M-V": -1.09}, "agreement": "The slab's 4 methods with dispersion agree on the sign, and span 0.43 eV, or 39% of r²SCAN+rVV10's value. RPBE, without dispersion, has the opposite sign to r²SCAN+rVV10."}], "rate_constants": {"about": "log₁₀ of rates in s⁻¹ over one saddle at one site, by harmonic transition-state theory. Each takes its method's energies, and r²SCAN+rVV10's quantum vibrations of the atoms that the zero-point terms cover, with those under 50 cm⁻¹ raised to that. The spread is that of the methods with dispersion. It isn't the whole error, since tunnelling, other paths, anharmonic motion and the other atoms' entropy are left out. None is given where a barrier is too low for the theory, or from a molecule that the method binds by under 3kT. They haven't been checked against measurements, and aren't rates of growth or etching.", "tables": [{"of": "From the gas over the saddle. It's for a free site and an ideal gas at 1 Torr, and holds while adsorbed molecules mostly desorb again. None is given where they would mostly fill the site.", "rates": [{"celsius": 25, "log10_per_second": {"r²SCAN+rVV10": null, "HSE06-D3(BJ)": null, "rev-vdW-DF2": -1.7, "RPBE": -22.8, "ωB97M-V": null}}, {"celsius": 250, "log10_per_second": {"r²SCAN+rVV10": 0.3, "HSE06-D3(BJ)": -3.0, "rev-vdW-DF2": -1.0, "RPBE": -13.0, "ωB97M-V": -1.3}, "spread_in_decades": 3.3}, {"celsius": 600, "log10_per_second": {"r²SCAN+rVV10": 0.4, "HSE06-D3(BJ)": -1.6, "rev-vdW-DF2": -0.4, "RPBE": -7.6, "ωB97M-V": -0.6}, "spread_in_decades": 2.0}]}, {"of": "From the adsorbed complex over the saddle. The molecule can desorb instead, so this doesn't rank gases by how readily they react.", "rates": [{"celsius": 25, "log10_per_second": {"r²SCAN+rVV10": -1.0, "HSE06-D3(BJ)": -6.9, "rev-vdW-DF2": 0.5, "RPBE": null, "ωB97M-V": -5.2}, "spread_in_decades": 7.4}, {"celsius": 250, "log10_per_second": {"r²SCAN+rVV10": 4.7, "HSE06-D3(BJ)": 1.4, "rev-vdW-DF2": 5.6, "RPBE": null, "ωB97M-V": 2.3}, "spread_in_decades": 4.2}, {"celsius": 600, "log10_per_second": {"r²SCAN+rVV10": 7.8, "HSE06-D3(BJ)": 5.8, "rev-vdW-DF2": 8.3, "RPBE": null, "ωB97M-V": 6.4}, "spread_in_decades": 2.5}]}, {"of": "Backwards from the path's end over the saddle.", "rates": [{"celsius": 25, "log10_per_second": {"r²SCAN+rVV10": 2.9, "HSE06-D3(BJ)": 5.5, "rev-vdW-DF2": 5.2, "RPBE": 10.8, "ωB97M-V": 4.3}, "spread_in_decades": 2.6}, {"celsius": 250, "log10_per_second": {"r²SCAN+rVV10": 7.3, "HSE06-D3(BJ)": 8.7, "rev-vdW-DF2": 8.6, "RPBE": 11.7, "ωB97M-V": 8.0}, "spread_in_decades": 1.4}, {"celsius": 600, "log10_per_second": {"r²SCAN+rVV10": 9.6, "HSE06-D3(BJ)": 10.5, "rev-vdW-DF2": 10.4, "RPBE": 12.3, "ωB97M-V": 10.1}, "spread_in_decades": 0.9}]}]}, "notes": ["HSE06-D3(BJ)'s values are less sure, since the program warned of the surface before the step, the saddle, the path's end and the adsorbed complex (dispersion reference change).", "D3's coefficients for W switch near these structures, by a step of about 0.15 eV for each such atom, so HSE06-D3(BJ)'s values, and any that build on them, are less sure."], "states": {"about": "All of these are r²SCAN+rVV10's, unless a key names another method. An atom's number is its place in the cell, and a bonded neighbour is any atom within about 1.3 times the sum of the covalent radii, which at a saddle can be a mere contact. Energies count from the surface before the step, with any arriving gas far away. An imaginary wavenumber is from DFT's curvature along a direction that the optimiser's model gave, so its size is a lower limit. Stiff vibrations are the harmonic ones above 1300 cm⁻¹, of the atoms around the reacting bonds alone. A slab's gap and edges are those of the whole thin slab at its k-points, surface states and underside included, so they aren't the material's own. Those points omit Γ, so they can overstate even the slab's gap, and serve only to compare states. Where a molecule has no bound empty level, its LUMO is a state of its box. The dipole is the whole cell's, and is positive where its positive end is on top.", "in_order": [{"state": "the surface before the step", "is": "a minimum", "bonded_neighbours_Å": {"W107": "O95 1.73, O101 1.85, O121 1.87, O105 1.90, O123 1.92", "O128": "W116 1.69"}, "bader_charges_e": {"W107": 3.13, "O128": -0.79}, "gap_eV": {"r²SCAN+rVV10": 2.05, "HSE06-D3(BJ)": 2.95}, "band_edges_from_the_vacuum_eV": {"r²SCAN+rVV10": {"highest_filled": -8.37, "lowest_empty": -6.32}, "HSE06-D3(BJ)": {"highest_filled": -9.12, "lowest_empty": -6.17}}, "dipole_e_Å": -0.01}, {"state": "the arriving gas", "is": "a molecule of SOCl₂", "lengths_Å": {"Cl131–S129": 2.09}, "bonded_neighbours_Å": {"S129": "O130 1.44, Cl131 2.09, Cl132 2.09", "Cl131": "S129 2.09"}, "bader_charges_e": {"S129": 1.76, "Cl131": -0.27}, "homo_lumo_gap_eV": {"r²SCAN+rVV10": 4.43, "HSE06-D3(BJ)": 5.38}}, {"state": "the adsorbed complex", "is": "a minimum off the path, the lowest that was found with the gas whole, which may lie at another site", "energy_eV": -0.89, "lengths_Å": {"Cl131–S129": 2.04, "O130–W107": 2.37, "S129–W107": 3.43}, "bonded_neighbours_Å": {"W107": "O95 1.73, O101 1.84, O121 1.87, O105 1.92, O123 1.95, O130 2.37", "S129": "O130 1.47, Cl131 2.04, Cl132 2.06", "O130": "S129 1.47, W107 2.37", "Cl131": "S129 2.04"}, "bader_charges_e": {"W107": 3.16, "S129": 1.75, "O130": -1.29, "Cl131": -0.2, "sum over the atoms from the gas": 0.05}, "gap_eV": {"r²SCAN+rVV10": 2.06, "HSE06-D3(BJ)": 2.96}, "dipole_e_Å": 0.37, "other_bonds_since_the_reactants": "W107–O130 formed"}, {"state": "the path's start", "is": "a minimum", "energy_eV": -0.63, "lengths_Å": {"Cl131–S129": 2.18, "W107–Cl131": 2.95, "O128–S129": 2.93}}, {"state": "the saddle", "is": "a saddle", "energy_eV": -0.09, "lengths_Å": {"Cl131–S129": 2.75, "W107–Cl131": 2.55, "O128–S129": 1.97}, "imaginary_wavenumber_per_cm": 158, "stiff_vibrations_per_cm": [1309], "bonded_neighbours_Å": {"W107": "O95 1.76, O105 1.83, O101 1.86, O123 1.93, O121 2.02, Cl131 2.55", "O128": "W116 1.80, S129 1.97", "S129": "O130 1.43, O128 1.97, Cl132 2.06", "Cl131": "W107 2.55"}, "bader_charges_e": {"W107": 3.12, "O128": -0.91, "S129": 1.93, "Cl131": -0.56, "sum over the atoms from the gas": -0.04}, "gap_eV": {"r²SCAN+rVV10": 1.28, "HSE06-D3(BJ)": 1.96}, "dipole_e_Å": -0.12}, {"state": "the path's end", "is": "a minimum", "energy_eV": -0.7, "lengths_Å": {"Cl131–S129": 2.87, "W107–Cl131": 2.48, "O128–S129": 1.56}, "stiff_vibrations_per_cm": [1319], "bonded_neighbours_Å": {"W107": "O95 1.77, O105 1.82, O101 1.85, O123 1.93, O121 2.03, Cl131 2.48", "O128": "S129 1.56, W116 2.02", "S129": "O130 1.42, O128 1.56", "Cl131": "W107 2.48"}, "bader_charges_e": {"W107": 3.12, "O128": -1.23, "S129": 2.33, "Cl131": -0.53, "sum over the atoms from the gas": 0.12}, "gap_eV": {"r²SCAN+rVV10": 1.23, "HSE06-D3(BJ)": 1.92}, "dipole_e_Å": -0.38, "other_bonds_since_the_reactants": "W110–Cl132 formed, and S129–Cl132 parted"}]}, "structures": {"about": "Positions in Å of the reacting groups and the atoms that hold them, with the vacuum along +z. The minima and saddles are r²SCAN+rVV10's. The slab is periodic in its plane, so two bonded atoms may be printed a cell apart.", "the path's start": "O95 9.05 6.18 17.78; O101 10.84 7.32 19.60; O105 10.57 4.70 19.60; W107 9.40 6.16 19.48; W110 9.51 0.85 19.43; W116 6.80 8.78 20.13; O121 8.26 7.56 20.10; O123 8.02 4.98 20.09; O128 6.42 8.74 21.78; S129 8.30 7.03 23.23; O130 8.14 6.52 24.56; Cl131 9.97 5.93 22.36; Cl132 9.24 8.87 23.35", "the saddle": "O95 9.11 6.16 17.81; O101 10.88 7.32 19.54; O105 10.61 4.61 19.48; W107 9.50 6.07 19.52; W110 9.54 0.89 19.41; W116 6.87 8.77 19.99; O121 8.26 7.59 20.02; O123 7.99 4.98 20.02; O128 6.52 8.62 21.74; S129 7.77 7.48 22.74; O130 7.10 7.08 23.94; Cl131 9.94 5.95 22.03; Cl132 9.00 9.07 23.21", "the path's end": "O95 9.22 6.09 17.77; O101 11.01 7.24 19.52; O105 10.65 4.57 19.62; W107 9.59 6.05 19.50; W110 9.55 1.03 19.49; W116 6.98 8.76 19.82; O121 8.40 7.68 19.74; O123 7.99 5.05 19.93; O128 7.17 8.81 21.82; S129 8.56 8.89 22.52; O130 8.36 8.90 23.93; Cl131 9.59 6.27 21.97; Cl132 9.21 11.43 22.02"}, "notes_on_the_results": {"doubts": ["The program warned of the lowest product in HSE06-D3(BJ) (dispersion reference change).", "By the path's end, S129–Cl132 parted too. The search didn't ask for that, and the energies include it."]}, "run_times": ["search for the step's paths with the learned potential PET-MAD and D3(BJ) (132 atoms): 2,459 s on 16 vCPUs (Intel Xeon).", "starts for a second search with the learned potential PET-MAD and D3(BJ) (132 atoms): 647 s on 8 vCPUs (AMD EPYC).", "searches for saddles and their ends with a learned potential, and not DFT (132 atoms): 43 s on one shared H100.", "single points on a second search's paths with the learned potential PET-MAD and D3(BJ) (132 atoms): 111 s on 4 vCPUs (Intel Xeon).", "r²SCAN+rVV10 relaxation, with the learned potential PET-MAD choosing the steps, 10 runs (128 to 132 atoms): 140 to 817 s each on 16 vCPUs (AMD EPYC, AMD EPYC 9755, Intel Xeon).", "r²SCAN+rVV10 single point, with a search for lower electronic states, 13 runs (128 to 132 atoms): 256 to 584 s each on 16 vCPUs (AMD EPYC, AMD EPYC 9755, Intel Xeon, Intel Xeon 6975P-C).", "r²SCAN+rVV10 relaxation of a molecule in the DFT code, with the learned potential PET-MAD choosing the steps (4 atoms): 26 s on 8 vCPUs (AMD EPYC).", "r²SCAN+rVV10 single point of a molecule in the DFT code, with a search for lower electronic states (4 atoms): 29 s on 8 vCPUs (AMD EPYC).", "r²SCAN+rVV10 search for saddles and their ends in the DFT code, with the learned potential PET-MAD choosing the steps (132 atoms): 6,397 s on 16 vCPUs (AMD EPYC).", "rev-vdW-DF2 single point, with a search for lower electronic states, 2 runs (128 to 132 atoms): 111 to 411 s each on 16 vCPUs (AMD EPYC, Intel Xeon 6975P-C).", "RPBE single point, with a search for lower electronic states, 2 runs (128 to 132 atoms): 249 to 262 s each on 16 vCPUs (AMD EPYC 9755, Intel Xeon).", "HSE06-D3(BJ) single point, with a search for lower electronic states, 2 runs (128 to 132 atoms): 33 to 44 s each on one H100.", "ωB97M-V single point, with a search for lower electronic states, 2 runs (128 to 132 atoms): 100 to 148 s each on one H100.", "rev-vdW-DF2 single point of a molecule in the DFT code, with a search for lower electronic states (4 atoms): 25 s on 8 vCPUs (AMD EPYC).", "RPBE single point of a molecule in the DFT code, with a search for lower electronic states (4 atoms): 14 s on 8 vCPUs (AMD EPYC).", "HSE06-D3(BJ) single point of a molecule in the DFT code, with a search for lower electronic states (4 atoms): 24 s on 8 vCPUs (AMD EPYC).", "ωB97M-V single point of a molecule in the DFT code, with a search for lower electronic states (4 atoms): 51 s on 8 vCPUs (AMD EPYC).", "rev-vdW-DF2 single points on 3 structures in the DFT code, with a search for lower electronic states (132 atoms): 1,078 s on 16 vCPUs (AMD EPYC 9755).", "RPBE single points on 3 structures in the DFT code, with a search for lower electronic states (132 atoms): 795 s on 16 vCPUs (AMD EPYC 9755).", "HSE06-D3(BJ) single points on 3 structures in the DFT code, with a search for lower electronic states (132 atoms): 103 s on one H100.", "ωB97M-V single points on 3 structures in the DFT code, with a search for lower electronic states (132 atoms): 312 s on one H100.", "r²SCAN+rVV10 force constants by finite differences in the DFT code, 4 runs (128 to 132 atoms): 795 to 3,155 s each on 16 vCPUs (AMD EPYC, AMD EPYC 9755).", "r²SCAN+rVV10 force constants by finite differences in the DFT code (4 atoms): 85 s on 8 vCPUs (AMD EPYC)."]}